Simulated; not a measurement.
{"formula": "Ba2Mg12Si7", "space_group": "P-6", "property": "electric field gradients and quadrupole couplings", "method": {"name": "r²SCAN", "program": "dft", "known_error": "In our tests on 74 crystals, 83 quadrupole couplings of various elements lay typically 10% from the measured ones, and within 25% four times in five, though small ones can be far off."}, "notes": ["The gradients are for atoms at rest. Vzz is the tensor's principal value of largest size. A coupling is the size of eQVzz/h, for the isotope's tabulated quadrupole moment Q (Stone, IAEA, INDC(NDS)-0833, 2021). A site's number counts its element's sites in the structure's order."], "caution": "Some of these results are doubtful; see the notes after them.", "structure": {"cell": {"a": 11.01, "c": 4.378}, "sites": [["Ba", "1a", 0, 0, 0], ["Ba", "1d", "1/3", "2/3", 0.5], ["Mg", "3j", 0.0935, 0.3891, 0], ["Mg", "3j", 0.3913, 0.2141, 0], ["Mg", "3k", 0.0506, 0.7616, 0.5], ["Mg", "3k", 0.5436, 0.1187, 0.5], ["Si", "1e", "2/3", "1/3", 0], ["Si", "3j", 0.0771, 0.6318, 0], ["Si", "3k", 0.2615, 0.0414, 0.5]], "relaxed_in": "r²SCAN", "starting_structure": "a guess, made by putting other elements into another crystal's structure, and relaxing or resizing it with learned potentials"}, "values": {"sites": {"Ba1": {"Vzz_1e21_V_per_m2": -5.32, "asymmetry": 0.0, "isotope": "137Ba", "quadrupole_coupling_size_MHz": 30.3, "highest_NQR_line_MHz": 15.2}, "Ba2": {"Vzz_1e21_V_per_m2": -6.41, "asymmetry": 0.0, "isotope": "137Ba", "quadrupole_coupling_size_MHz": 36.6, "highest_NQR_line_MHz": 18.3}, "Mg1": {"Vzz_1e21_V_per_m2": 0.43, "asymmetry": 0.92, "Vzz_axis": "along c", "isotope": "25Mg", "quadrupole_coupling_size_MHz": 2.07, "highest_NQR_line_MHz": 0.554}, "Mg2": {"Vzz_1e21_V_per_m2": 0.71, "asymmetry": 0.34, "Vzz_axis": "along c", "isotope": "25Mg", "quadrupole_coupling_size_MHz": 3.41, "highest_NQR_line_MHz": 1.0}, "Mg3": {"Vzz_1e21_V_per_m2": 0.57, "asymmetry": 0.47, "Vzz_axis": "at right angles to c (towards a neighbouring Si)", "isotope": "25Mg", "quadrupole_coupling_size_MHz": 2.73, "highest_NQR_line_MHz": 0.788}, "Mg4": {"Vzz_1e21_V_per_m2": -0.35, "asymmetry": 0.6, "Vzz_axis": "at right angles to c (towards a neighbouring Si)", "isotope": "25Mg", "quadrupole_coupling_size_MHz": 1.67, "highest_NQR_line_MHz": 0.471}, "Si1": {"Vzz_1e21_V_per_m2": 1.48, "asymmetry": 0.0}, "Si2": {"Vzz_1e21_V_per_m2": 0.91, "asymmetry": 0.76}, "Si3": {"Vzz_1e21_V_per_m2": 1.06, "asymmetry": 0.31}}}, "ground_state": {"method": "r²SCAN", "program": "dft", "energy_above_hull_meV_per_atom": 4, "magnetic_order": "none"}, "notes_on_the_results": {"notes": ["Where the asymmetry is near 1, Vzz's sign and axis say little.", "The remaining notes are on the crystal's structure and ground state.", "Learned potentials relaxed some other structures of this formula and put them higher, and DFT didn't calculate them, so one may still be lower.", "In r²SCAN, a gap as narrow as this crystal's is often half the real one, or less."]}, "run_times": {"this_property": ["r²SCAN single point with electric field gradients (21 atoms, 144 k-points): 11 s on 16 vCPUs (AMD EPYC)."]}}